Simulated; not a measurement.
{"formula": "MnGa2S4", "space_group": "I-42m", "property": "magnetic ordering temperature, exchange couplings and magnons", "method": {"name": "r²SCAN fit to collinear orders' energies, with a classical Monte Carlo", "program": "The DFT code and UppASD 6.0.2", "known_error": "On insulators in our tests, it came within a quarter of the measured ordering temperature for 8 of 17, and was mostly too high."}, "notes": ["These values belong to the calculated collinear order, which may well not be the real one, and another order would have others.", "The couplings are from the energies of collinear orders, with the relaxed crystal held. 12 runs were made, in cells of up to 28 atoms. The k-meshes have 24 to 36 points.", "The model leaves out anisotropy, which can hold a collinear order against a small gain.", "The Curie–Weiss temperature is much rougher than an ordering temperature, and can have the wrong sign where couplings compete.", "A coupling's neighbours are the number of such pairs that an atom of its first site has, on average.", "With the same couplings, quantum spins S would have mean-field and Curie–Weiss temperatures (S + 1)/S times as large as these classical ones.", "For Cr, Mn, Fe and Ni, r²SCAN's couplings are about 1.2 to 2.2 times too strong (judging by Alaei et al., arXiv:2504.15764). Classical spins order too low, which partly hides that in the temperature.", "The remaining notes are on the crystal's structure and ground state.", "r²SCAN can choose the wrong magnetic order, or give one to a crystal that really has none."], "caution": "Some of these results are doubtful; see the notes after them.", "structure": {"cell": {"a": 5.189, "c": 11.246}, "sites": [["Mn", "2a", 0, 0, 0], ["Ga", "4d", 0, 0.5, 0.25], ["S", "8i", 0.2371, 0.2371, 0.3722]], "relaxed_in": "r²SCAN", "starting_structure": "a calculated one from the Alexandria database"}, "values": {"neel_temperature_K": null, "mean_field_temperature_K": null, "curie_weiss_temperature_K": -53, "model_keeps_the_order": false, "magnon_bandwidth_meV": null, "mean_spins_with_what_they_induce_μB": {"Mn": 5.0}, "chief_couplings": [{"pair": "Mn–Mn", "distance_Å": 5.19, "neighbours": 4, "spins": "opposed", "J_meV": -1.08}, {"pair": "Mn–Mn", "distance_Å": 6.71, "neighbours": 8, "spins": "half opposed", "J_meV": -0.95}, {"pair": "Mn–Mn", "distance_Å": 7.34, "neighbours": 4, "spins": "parallel", "J_meV": -0.43}]}, "measured": ["Measured on MnGa2S4 (alpha, monoclinic, C2/c): Curie-Weiss temperature -50 K."], "ground_state": {"method": "r²SCAN", "program": "dft", "energy_above_hull_meV_per_atom": 11, "magnetic_order": "antiferromagnetic"}, "notes_on_the_results": {"notes": ["They are fitted to E = −Σ J e·e over pairs of unit vectors, so a positive J favours parallel spins. There are 3 couplings, out to 7.3 Å, which take in those of longer bonds. The fit misses the energies by 0.02 meV per spin, where those energies span 8.7 meV per spin. One of the orders lies 0.58 meV per spin below the calculated order.", "All of one atom's couplings add up to: Mn +2.62 meV. In such a sum each counts as positive where it favours this order. In the model, parallel spins lie 8.1 meV per spin above this order, with the structure held.", "Cooled in UppASD, the model ends in a spiral or canted state, 0.62 meV per spin below this order. That gain is 31.9% of the cooled state's energy. In that state the Mn–Mn pairs at 6.71 Å that are parallel in this order have a mean cosine of −1.00, and the Mn–Mn pairs at 6.71 Å that are opposed in this order have a mean cosine of +0.14.", "In a classical Monte Carlo (UppASD) the cooled state orders at 6.1 K, against 15 K in mean field. Since that state isn't the collinear order that was calculated, neither of its temperatures is given as a value.", "The remaining notes are on the crystal's structure and ground state.", "The crystal lies 11 meV per atom above another structure of this formula, one from the Materials Project in space group I-4.", "Without a U, the gap in r²SCAN of a compound with moments on an open d shell can be several times too narrow."]}, "run_times": {"this_property": ["r²SCAN single point, 6 runs (14 atoms, spin-polarised): from 15 s (32 k-points) to 23 s (36 k-points) on 4 vCPUs (AMD EPYC), summing to 1.9 min.", "r²SCAN single point, 6 runs (28 atoms, spin-polarised): from 13 s (25 k-points) to 18 s (24 k-points) on 16 vCPUs (AMD EPYC), summing to 91 s.", "UppASD, classical Heisenberg Monte Carlo temperature scan with the model's ground state (2 spins and 16 couplings per cell, supercells of some thousands of spins): 24 s on 16 vCPUs (AMD EPYC).", "Together these used 38 vCPU-minutes."]}}